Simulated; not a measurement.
{"material": "amorphous Sb₃₇Ge₃₁Te₂₇Se₅", "nominal_atomic_percent": {"Ge": 31.0, "Sb": 37.0, "Se": 5.0, "Te": 27.0}, "how_its_cells_were_made": "A learned potential (a NEP) cooled 6 melts of about 100 atoms (starting temperature 1200 K) at 0.7 K/ps, under 0.3 GPa, and another, PET-MAD, annealed them. VASP, in r²SCAN+rVV10 without spin, then relaxed each glass's atoms and volume at 0 K. The melts were cooled under a load, which was chosen to bring six trial glasses near their measured densities. So fast a quench leaves more disorder than a real glass has, and the composition may really crystallise or unmix.", "cell": "Number 3 of 6. One cell's values scatter about the glass's.", "atoms_in_the_cell": {"Ge": 30, "Sb": 36, "Se": 5, "Te": 26}, "structure": {"method": "A learned potential's quench, last relaxed in r²SCAN+rVV10 by our DFT code.", "cubic_cell_side_angstrom": 14.396, "positions_angstrom": {"Ge": [[1.64, 13.46, 7.36], [4.29, 9.93, 13.95], [0.87, 3.3, 9.83], [4.36, 1.33, 9.76], [8.53, 9.49, 0.12], [13.68, 0.5, 12.04], [9.75, 12.72, 7.23], [13.34, 1.78, 14.23], [7.28, 0.71, 5.68], [12.81, 0.58, 6.05], [11.67, 0.9, 8.38], [11.1, 12.71, 9.33], [12.18, 8.29, 8.48], [2.89, 13.33, 12.59], [1.42, 4.87, 1.82], [5.32, 6.02, 3.62], [13.22, 11.68, 8.65], [3.44, 13.05, 0.61], [9.8, 9.31, 8.44], [4.5, 3.86, 9.79], [9.67, 0.92, 0.14], [10.33, 5.87, 5.52], [6.39, 11.14, 6.43], [14.28, 12.45, 0.97], [8.77, 10.56, 6.59], [4.97, 9.05, 6.51], [12.54, 10.35, 13.23], [7.95, 3.87, 7.41], [8.41, 6.25, 6.99], [10.1, 2.57, 7.15]], "Sb": [[1.38, 3.49, 7.21], [2.05, 10.91, 1.33], [5.73, 2.82, 6.36], [8.6, 7.19, 9.47], [5.9, 12.09, 0.27], [2.53, 3.0, 3.57], [14.06, 7.07, 6.84], [9.54, 1.84, 4.61], [3.19, 1.24, 7.29], [6.31, 2.1, 13.18], [6.68, 12.82, 4.31], [12.13, 10.95, 1.6], [3.7, 5.19, 7.54], [11.42, 13.29, 11.99], [2.15, 1.36, 11.34], [3.38, 10.73, 3.85], [6.03, 11.05, 10.46], [0.99, 5.7, 11.02], [3.81, 5.32, 12.01], [3.96, 0.83, 2.17], [0.24, 13.22, 5.13], [2.72, 7.26, 1.42], [12.1, 4.32, 6.76], [6.97, 7.62, 5.2], [11.49, 6.92, 0.31], [9.1, 9.38, 4.17], [10.81, 4.51, 13.21], [3.37, 2.91, 13.54], [8.07, 4.79, 14.24], [12.93, 11.1, 6.0], [6.9, 6.02, 11.94], [11.26, 2.87, 1.12], [5.48, 3.39, 3.56], [3.91, 13.52, 4.49], [14.36, 8.5, 2.05], [5.29, 12.73, 8.25]], "Se": [[9.51, 10.9, 10.2], [0.24, 13.5, 9.28], [0.28, 12.56, 12.94], [5.16, 6.0, 1.24], [11.21, 7.91, 4.61]], "Te": [[12.98, 2.71, 4.52], [13.61, 5.82, 2.94], [12.74, 2.65, 10.2], [7.99, 0.04, 8.14], [2.94, 6.99, 4.24], [0.32, 4.06, 13.85], [8.81, 4.55, 3.8], [14.19, 8.15, 13.61], [5.74, 9.96, 2.53], [3.28, 10.87, 11.45], [0.0, 0.51, 1.86], [2.88, 11.21, 7.63], [8.69, 7.13, 1.42], [7.18, 3.56, 9.94], [7.25, 1.05, 1.23], [10.41, 8.68, 12.7], [5.73, 8.49, 9.08], [13.66, 9.66, 10.22], [0.64, 9.27, 5.47], [10.78, 13.48, 4.94], [9.46, 0.91, 11.87], [11.38, 6.11, 9.66], [10.01, 12.77, 0.75], [6.54, 8.67, 12.9], [1.92, 7.24, 8.77], [5.71, 13.88, 12.16]]}}, "density": {"method": "The volume that VASP's r²SCAN+rVV10 gave after the learned potential's quench.", "known_error": "It was about 4% under the measured density in 32 chalcogenide glasses and films.", "g_per_cm3": 5.72}, "thermal_conductivity": {"method": "Calculated by the harmonic theory of Allen and Feldman, in r²SCAN+rVV10 without spin, by our plane-wave PAW DFT code. That relaxed the cell's atoms again at its volume, to 0.003 eV/Å, and found its force constants by perturbation theory, at 300 eV and Γ. They were interpolated to 4×4×4 wavevectors. The long-ranged forces of the Born charges are left out in this cell, where the filled and empty levels at that k-point, which may be a defect's, lie within 0.5 eV, and the levels there are smeared by 0.05 eV. A mode's diffusivity sums its couplings to the others by the heat flux, and we gave that sum's delta function a Gaussian's standard deviation of 0.35 meV, which is four spacings of the lower half of the modes. The modes have Bose–Einstein statistics, and the structure is frozen at every temperature. Anharmonicity, the long free paths of sound waves, any electrons' heat and a film's interfaces are left out.", "known_error": "It usually reads low, and it failed its check on changes. For about 35 chalcogenide glasses and films at room temperature, it gave a median of about 0.75 of the measured value, and 0.6 to 1.15 for eight in ten. Most bulk selenides read about 0.7, as did Ge₂Sb₂Te₅, the best-measured film, while one laboratory's films and two Te-rich glasses mostly read high. It followed the changes among bulk Ge–Ga–Se glasses, but among like tellurides it did worse than assuming none. Other temperatures are unchecked, and many such glasses soften or crystallise below 600 K.", "at_300_k_w_per_m_k": 0.155, "along_x_y_and_z_at_300_k_w_per_m_k": [0.172, 0.178, 0.116], "by_temperature_w_per_m_k": {"100 K": 0.145, "150 K": 0.151, "200 K": 0.153, "250 K": 0.154, "300 K": 0.155, "400 K": 0.156, "500 K": 0.156, "600 K": 0.156}}, "run_times": ["r²SCAN+rVV10 relaxation, perturbation theory and Allen–Feldman sums in our DFT code (97 atoms): 836 s on 16 vCPUs (AMD EPYC)."]}